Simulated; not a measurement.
{"formula": "CsKTeF6", "space_group": "P3", "property": "band gap", "method": {"name": "HSE06, without phonons or spin–orbit coupling, but for the values that name the coupling", "program": "dft"}, "notes": ["The change that spin–orbit coupling makes to the gap is from HSE06 made self-consistent with it."], "structure": {"cell": {"a": 6.729, "c": 4.592}, "sites": [["Cs", "1a", 0, 0, 0], ["K", "1b", "1/3", "2/3", 0.3734], ["Te", "1c", "2/3", "1/3", 0.4194], ["F", "3d", 0.3333, 0.043, 0.53], ["F", "3d", 0.4726, 0.3773, 0.138]], "relaxed_in": "r²SCAN", "starting_structure": "a calculated one from the Alexandria database"}, "values": {"band_gap_eV": 6.2, "gap_type": "indirect", "valence_top_at": "A", "conduction_bottom_at": "M", "least_direct_gap_eV": 6.32, "least_direct_gap_at": "M", "band_gap_with_spin_orbit_eV": 6.06, "least_direct_gap_with_spin_orbit_eV": 6.19}, "ground_state": {"method": "r²SCAN", "program": "dft", "energy_above_hull_meV_per_atom": 32, "band_gap_eV": 5.28, "band_gap_with_spin_orbit_eV": 5.13, "magnetic_order": "none"}, "notes_on_the_results": {"on_the_method": {"known_error": "In our tests on 19 halides to which it gave over 6 eV, HSE06 was 2 eV narrower than the measured gap on average."}}, "run_times": {"this_property": ["HSE06 single point with band energies, 2 runs (9 atoms): 9 s (24 k-points, bands at 1 k-point) and 25 s (36 k-points, bands at 3 k-points) on 16 vCPUs (Intel Xeon).", "HSE06+SOC single point with band energies (9 atoms, 24 k-points, bands at 1 k-point): 89 s on 16 vCPUs (Intel Xeon).", "Together these used 33 vCPU-minutes."]}}